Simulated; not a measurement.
{"formula": "Na2Co(PO4)F", "space_group": "Pbcn", "property": "band gap", "method": {"name": "HSE06, without phonons or spin–orbit coupling", "program": "dft", "known_error": "In our tests on 44 magnetic insulators of 3d metals, HSE06 missed the measured gap, mostly an edge of absorption, by 0.7 eV on average, and was usually too wide."}, "notes": ["Excitations within a partly filled d shell can absorb light far below this gap.", "Coordinates of k are in the reciprocal axes of the conventional cell.", "The remaining notes are on the crystal's structure and ground state.", "r²SCAN+U can choose the wrong magnetic order, or give one to a crystal that really has none."], "caution": "The crystal's structure or ground state is in some doubt; see the notes after the results.", "structure": {"cell": {"a": 5.213, "b": 13.775, "c": 11.662}, "sites": [["Na", "8d", 0.2361, 0.2442, 0.1718], ["Na", "8d", 0.244, 0.3762, 0.9156], ["Co", "8d", 0.22, 0.4886, 0.673], ["P", "8d", 0.2052, 0.1187, 0.9118], ["O", "8d", 0.0891, 0.1052, 0.6055], ["O", "8d", 0.1572, 0.4649, 0.3468], ["O", "8d", 0.2089, 0.2829, 0.3667], ["O", "8d", 0.232, 0.3891, 0.5409], ["F", "4c", 0, 0.0965, 0.25], ["F", "4c", 0, 0.6265, 0.25]], "relaxed_in": "r²SCAN+U (U = 2.3 eV on Co)", "starting_structure": "a measured one from the Crystallography Open Database"}, "values": {"band_gap_eV": 4.88, "gap_type": "direct", "valence_top_at": "zone-boundary point k = (0, 0, 0.5)", "conduction_bottom_at": "zone-boundary point k = (0, 0, 0.5)", "least_direct_gap_eV": 4.88, "sizes_of_the_largest_moments_within_atomic_spheres_μB": {"Co": 2.64}}, "ground_state": {"method": "r²SCAN+U", "program": "dft", "energy_above_hull_meV_per_atom": 0, "band_gap_eV": 3.76, "magnetic_order": "antiferromagnetic", "kind_of_order_is_decided_in_this_method": false}, "notes_on_the_results": {"notes": ["The conduction bands are as low at Γ, to within 0.01 eV.", "The remaining notes are on the crystal's structure and ground state.", "The magnetic order is undecided, since the lowest states are too close to rank with confidence.", "The gap depends on the order: in r²SCAN+U and on the same k-points, another state, with a net moment of 1.5 μB per formula unit, has a gap that is 0.07 eV narrower."]}, "run_times": {"this_property": ["HSE06 single point with band energies (72 atoms, 6 k-points, bands at 7 k-points, spin-polarised): 7.8 min on 32 vCPUs (Intel Xeon)."]}}